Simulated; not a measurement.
{"formula": "Y2H2S", "space_group": "P-3m1", "property": "relaxed structure and formation energy", "method": {"name": "r²SCAN", "program": "dft", "known_error": "On compounds other than oxides and halides in our tests, it missed measured formation enthalpies by 0.06 eV per atom and volumes by 1.6% on average. Its competing phases and elements may have used any of our builds. Put on one zero, their energies agreed within 0.13 meV per atom in nine of ten, but about one magnetic run in fifty ended in another state."}, "notes": ["A learned potential took the relaxation's first steps, and DFT finished it. No distortion of lower symmetry was looked for, except any that an order of spins or orbitals brings, so the crystal may be unstable against one.", "The hull is built from a list of measured and predicted phases of these elements, in the same method. Most of those were relaxed by a learned potential and then loosely by DFT, which in a few left the potential's cell as it was.", "In our tests the cohesive energies of 22 transition metals missed by 0.4 eV per atom on average, and a compound carries its elements' errors in proportion.", "The states at the Fermi level are averaged over about 0.1 eV.", "The formation energy leaves out zero-point energy, which matters with so much hydrogen.", "The formation energy is relative to hcp Y (ferromagnetic in r²SCAN, unlike the real metal; the moments lower that metal by about 40 meV per Y atom), H₂ molecules and orthorhombic S₈.", "Our list of phases has no other structure of this formula, so none was compared."], "structure": {"cell": {"a": 3.779, "c": 6.258}, "sites": [["Y", "2d", "1/3", "2/3", 0.2749], ["H", "2d", "1/3", "2/3", 0.628], ["S", "1a", 0, 0, 0]], "relaxed_in": "r²SCAN", "before_relaxation": {"source": "a guess, made by putting other elements into another crystal's structure, and relaxing or resizing it with learned potentials", "space_group": "P-3m1", "cell": {"a": 3.769, "c": 6.316}, "sites": [["Y", "2d", "1/3", "2/3", 0.2763], ["H", "2d", "1/3", "2/3", 0.6288], ["S", "1a", 0, 0, 0]]}}, "values": {"formation_energy_eV_per_atom": -1.436, "energy_above_hull_meV_per_atom": 0, "cohesive_energy_eV_per_atom": 4.61, "band_gap_eV": 0.0, "states_at_fermi_level_per_eV_per_atom": 0.14, "unenhanced_sommerfeld_coefficient_mJ_per_K2_per_mol_of_atoms": 0.34, "density_g_per_cm3": 4.55, "volume_Å3_per_atom": 15.48, "magnetic_order": "none", "dimensions_of_bonding": 3, "is_polar": false, "nearest_neighbours_Å": {"Y–H": 2.21, "Y–S": 2.78}, "neighbours": {"Y": "4 H (1 at 2.21 and 3 at 2.26 Å) and 3 S at 2.78 Å", "H": "4 Y (1 at 2.21 and 3 at 2.26 Å)", "S": "6 Y at 2.78 Å"}, "shortest_distances_of_other_pairs_Å": {"Y–Y": 3.56}, "lowest_mixture_of_other_formulas": [{"formula": "YH2", "space_group": "Fm-3m", "share_of_atoms": 0.6, "formation_energy_eV_per_atom": -0.799, "structure_is_from": "the Materials Project"}, {"formula": "YS", "space_group": "Fm-3m", "share_of_atoms": 0.4, "formation_energy_eV_per_atom": -2.264, "structure_is_from": "the Materials Project"}], "energy_above_that_mixture_meV_per_atom": -51}, "notes_on_the_results": {"notes": ["Through its 4 H and 3 S, Y shares edges with 12 Y, and corners with 3 Y.", "The relaxed crystal is itself among the listed phases, one built by analogy with a form of Y₂CH₂.", "No lower state came from starting with parallel spins.", "Its electrons could fill whole bands, but these overlap the next by at least 1.29 eV."]}, "run_times": {"relaxation_and_ground_state": ["The learned potential PET-MAD, first guess at the structure, which DFT may not use (5 atoms): 9 s on 4 vCPUs (AMD EPYC).", "r²SCAN single point, 5 runs (5 atoms): from 2 s (450 k-points, light settings) to 9 s (1,352 k-points) on 4 vCPUs, summing to 23 s.", "r²SCAN relaxation (5 atoms, 576 k-points, 5 steps): 10 s on 4 vCPUs (Intel Xeon).", "r²SCAN single point with band energies (5 atoms, 756 k-points, bands at 349 k-points): 11 s on 4 vCPUs (Intel Xeon).", "Together these used 3.5 vCPU-minutes."]}}